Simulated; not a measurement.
{"formula": "K4HfSe4", "space_group": "P4_2/nmc", "property": "relaxed structure and formation energy", "method": {"name": "r²SCAN+rVV10", "program": "dft", "known_error": "On compounds with a large volume per atom in our tests, it missed measured formation enthalpies by 0.06 eV per atom and volumes by 1.7% on average. Its competing phases and elements may have used any of our builds. Put on one zero, their energies agreed within 0.13 meV per atom in nine of ten, but about one magnetic run in fifty ended in another state."}, "notes": ["A learned potential took the relaxation's first steps, and DFT finished it. No distortion of lower symmetry was looked for, except any that an order of spins or orbitals brings, so the crystal may be unstable against one.", "The values with spin–orbit coupling rest on a further run, with no atom moved. All the others leave it out.", "The hull is built from a list of measured and predicted phases of these elements, in the same method. Most of those were relaxed by a learned potential and then loosely by DFT, which in a few left the potential's cell as it was.", "In our tests the cohesive energies of 22 transition metals missed by 0.4 eV per atom on average, and a compound carries its elements' errors in proportion.", "The formation energy is relative to bcc K, hcp Hf and trigonal Se.", "The gap in r²SCAN+rVV10 is typically 20 to 30% too narrow, by our tests."], "structure": {"origin_choice": 2, "cell": {"a": 9.177, "c": 7.269}, "sites": [["K", "8g", 0.25, 0.0269, 0.6037], ["Hf", "2a", 0.75, 0.25, 0.75], ["Se", "8g", 0.25, 0.5281, 0.0505]], "relaxed_in": "r²SCAN+rVV10", "before_relaxation": {"source": "a calculated one from the Alexandria database", "space_group": "P4_2/nmc", "origin_choice": 2, "cell": {"a": 9.291, "c": 7.468}, "sites": [["K", "8g", 0.25, 0.026, 0.6084], ["Hf", "2a", 0.75, 0.25, 0.75], ["Se", "8g", 0.25, 0.5298, 0.0526]]}}, "values": {"formation_energy_eV_per_atom": -1.498, "energy_above_hull_meV_per_atom": 6, "cohesive_energy_eV_per_atom": 3.85, "band_gap_eV": 3.24, "gap_is_direct": true, "least_direct_gap_eV": 3.24, "density_g_per_cm3": 3.53, "volume_Å3_per_atom": 34.01, "magnetic_order": "none", "formation_energy_with_spin_orbit_eV_per_atom": -1.497, "band_gap_with_spin_orbit_eV": 3.22, "least_direct_gap_with_spin_orbit_eV": 3.22, "dimensions_of_bonding": 3, "is_polar": false, "nearest_neighbours_Å": {"Hf–Se": 2.5, "K–Se": 3.29}, "neighbours": {"K": "6 Se (3 at 3.29, 2 at 3.44 and 1 at 4.05 Å) and 1 Hf at 3.61 Å [KSe₆ octahedron, uneven bonds, angles 66 to 102°]", "Hf": "4 Se at 2.50 Å [HfSe₄ tetrahedron]", "Se": "1 Hf at 2.50 Å and 6 K (3 at 3.29, 2 at 3.44 and 1 at 4.05 Å)"}, "lowest_mixture_of_other_formulas": [{"formula": "K2HfSe3", "space_group": "C2/m", "share_of_atoms": 0.667, "formation_energy_eV_per_atom": -1.57, "structure_is_from": "OQMD"}, {"formula": "K2Se", "space_group": "Fm-3m", "share_of_atoms": 0.333, "formation_energy_eV_per_atom": -1.292, "structure_is_from": "the Materials Project"}], "energy_above_that_mixture_meV_per_atom": -21}, "notes_on_the_results": {"notes": ["The crystal lies 6 meV per atom above another structure of this formula, one built by analogy with a form of K₄SnSe₄, in space group Pnma. That structure has a formation energy of −1.504 eV per atom and 34.3 Å³ per atom, and is listed with 36 atoms in its primitive cell. On its own mesh of k-points, that structure's gap is 2.9 eV in r²SCAN+rVV10.", "The relaxed crystal is itself among the listed phases, one from Alexandria.", "No moments survive from a start with parallel spins.", "The band gap is direct, at Γ."]}, "run_times": {"relaxation_and_ground_state": ["The learned potential PET-MAD, first guess at the structure, which DFT may not use (18 atoms): 21 s on 4 vCPUs (AMD EPYC).", "r²SCAN+rVV10 single point, 3 runs (18 atoms): from 11 s (3×3×3 k-mesh) to 35 s (16 k-points, spin-polarised) on 4 vCPUs (Intel Xeon 6975P-C), summing to 66 s.", "r²SCAN+rVV10 relaxation (18 atoms, 16 k-points, 5 steps): 57 s on 4 vCPUs (AMD EPYC).", "r²SCAN+rVV10 single point with band energies, 2 runs (18 atoms, 16 k-points): 12 s (bands at 3 k-points) and 19 s (bands at 27 k-points) on 4 vCPUs (AMD EPYC 9R45).", "r²SCAN+rVV10+SOC single point with band energies (18 atoms, 3×3×3 k-mesh, bands at 8 k-points): 39 s on 4 vCPUs (AMD EPYC 9R45).", "Together these used 14 vCPU-minutes."]}}